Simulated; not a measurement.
{"property": "adsorption energy beyond DFT", "adsorbate": "SiH2Cl2", "adsorbate_name": "dichlorosilane", "adsorbate_formula": "H2Cl2Si", "surface": "bare Mo(110)", "series": ["Adsorption of the chlorosilanes on bare Mo(110), changing the number of Cl", "Adsorption of the disubstituted silanes, SiH2X2, on bare Mo(110), changing the group X", "Adsorption of SiH2Cl2 on the close-packed faces of bare metals, changing the metal", "Adsorption of SiH2Cl2 on the metals, nitrides and oxides that meet in selective deposition, changing the surface"], "definition": "The energy of the slab with one adsorbate, less those of the relaxed clean slab and the free adsorbate, so that a negative one means binding. It has no zero-point, thermal or spin–orbit term.", "slab": "The slab was cut from the bulk crystal, with 4 atomic layers. The lowest 2 are held at the bulk's places. Its cell has 64 Mo, and one adsorbate on one side, which is 0.89 per nm².", "structures": "A value beyond DFT is from single points on r²SCAN+rVV10's lattice and structures, and not at its own minimum. The structure with the adsorbate is the lowest found in which it stays whole, from poses that learned potentials proposed. Its Si is bonded to 3 Mo of the surface; 2 of its H are each bonded to 1 Mo of the surface; 1 of its Cl is bonded to 1 Mo of the surface.", "methods": {"RPA": "Exact exchange and the RPA's correlation on PBEsol's orbitals, with PAW, cutoffs of 570 eV for the orbitals and 200 eV for the response, and the DFT code's own corrections for that cutoff and for the mesh. It takes the whole slab, without spin, in a cell 24 Å high, with a shifted 2×2 mesh, and the free adsorbate in a box. The slab has Fermi–Dirac smearing of 0.1 eV.", "the functionals": "Plane-wave PAW DFT, with a dipole correction and Gaussian smearing of 0.2 eV, extrapolated to none. r²SCAN+rVV10 relaxed the slabs at a cutoff of 570 eV with a Γ-centred 3×3 mesh. rev-vdW-DF2 and vdW-DF2 each relaxed the lowest structure and its references again, with no search of its own (so a looser form may be lower in it) and with the slab scaled to its own lattice, at 510 eV (570 for vdW-DF2). The free adsorbate is in a box, at Γ with 0.01 eV of smearing. The DFT code's cutoffs are the middle of a smooth edge, and its single points have its search for lower electronic states. The slab's runs have no spin."}, "known_errors": {"beyond DFT": "This sort of face and adsorbate is unchecked against measurements. Against 16 measured energies of NH₃ and small organic molecules on Cu, Ag, Au and Pt, RPA erred by 0.12 eV (18%) on average, and missed our marks for changes between like cases; r²SCAN+rVV10 erred by 0.22 eV (31%) in the same cases. In tests of convergence alone, a finer mesh or a higher response cutoff moved the RPA by 0.01 eV (1%) on average.", "the functionals": "Against 16 measured energies of NH₃ and small organic molecules on Cu, Ag, Au and Pt, r²SCAN+rVV10 failed our check. It missed them by 0.22 eV on average (31% of their mean), always binding too strongly, and changes between like cases by 0.22 eV (42%). The other methods' errors in the energies were 11% in rev-vdW-DF2, 34% in vdW-DF2 and 55% in RPBE (4 cases). None of those adsorbates had Cl or Si. Against the RPA on its own structures, on Cu, Ru, Mo and TiN, r²SCAN+rVV10 bound molecules more strongly by 0.42 eV on average (44%, in 38 cases), and atoms and radicals by 0.45 eV (12%, in 17). rev-vdW-DF2 did so by 21% and 13%. In 70 random cases, two searches that were at least as thorough as this one differed by over 0.05 eV in five (by up to 1.2 eV, or about 50%), and in a sixth only one of them found a minimum with the molecule whole. So a lower structure is missed in a few per cent or more. In 25 cases, 1.3 to 2 times the area moved the energy by 0.02 eV on average (1%), and 0.19 at most. On ten metallic faces two more held layers moved CO's and O's energies by 0.06 eV on average (2%), and by 0.13 at most."}, "notes": ["In r²SCAN+rVV10 the search also met a lower product of a reaction, so the whole adsorbate is at best metastable."], "adsorption_energy_eV": {"RPA": -2.32, "r²SCAN+rVV10": -2.87, "rev-vdW-DF2": -2.58, "vdW-DF2": -1.43}, "agreement": "All the methods agree on the sign.", "structure": {"about": "In Å, from the slab's nearest atom, with z along the outward normal.", "cell_ang": [[10.891, 0.0, 0.0], [-3.63, 10.268, 0.0], [0.0, 0.0, 28.0]], "adsorbate": ["Si 1.06 1.20 1.91", "H 0.15 -0.26 1.79", "H 2.13 2.53 1.79", "Cl 2.81 -0.04 2.60", "Cl 0.26 1.76 3.73"], "nearest_atoms_of_the_slab": ["Mo 0.00 0.00 0.00", "Mo 1.83 2.59 0.00", "Mo 2.80 -0.04 0.01", "Mo 0.94 -2.59 -0.06", "Mo 4.58 2.57 -0.06", "Mo -0.91 2.59 -0.02", "Mo -2.72 0.02 -0.04", "Mo 0.91 5.15 -0.04", "Mo -1.80 -2.56 -0.06", "Mo 3.65 5.14 -0.06", "Mo 3.67 -2.59 -0.05", "Mo 5.50 0.00 -0.05"]}, "run_times": ["the RPA on PBEsol's orbitals, in the DFT code (69 atoms): 216 s on one H200.", "the RPA on PBEsol's orbitals, in the DFT code (64 atoms): 235 s on one H100.", "the RPA on PBEsol's orbitals, for the free adsorbate, in the DFT code (5 atoms): 23 s on one H200."]}